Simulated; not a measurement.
{"formula": "Ba2La2NiW2O12", "space_group": "R-3m", "property": "band gap", "method": {"name": "HSE06, without phonons or spin–orbit coupling, but for the values that name the coupling", "program": "dft", "known_error": "In our tests on 44 magnetic insulators of 3d metals, HSE06 missed the measured gap, mostly an edge of absorption, by 0.7 eV on average, and was usually too wide."}, "notes": ["The least direct gap is taken within one spin.", "HSE06's band edges were sought on its k-mesh, at points where the ground state's bands lie at or near their edges, and where its own levels pointed to a narrower gap. So a place that symmetry doesn't fix is usually taken from those bands, and is only rough.", "Excitations within a partly filled d shell can absorb light far below this gap.", "That is with the moments along c, and is only an estimate, since a magnet's band edges may be other states in the two methods.", "Coordinates of k are in the reciprocal axes of the conventional cell.", "The remaining notes are on the crystal's structure and ground state.", "r²SCAN+U can choose the wrong magnetic order, or give one to a crystal that really has none."], "caution": "The crystal's structure or ground state is in some doubt; see the notes after the results.", "structure": {"cell": {"a": 5.651, "c": 27.442}, "sites": [["Ba", "6c", 0, 0, 0.1329], ["La", "6c", 0, 0, 0.2939], ["Ni", "3a", 0, 0, 0], ["W", "6c", 0, 0, 0.4188], ["O", "18h", 0.1554, 0.8446, 0.6282], ["O", "18h", 0.1677, 0.8323, 0.2157]], "relaxed_in": "r²SCAN+U (U = 2.4 eV on Ni and 3 eV on W)", "starting_structure": "a calculated one from the Materials Project"}, "values": {"band_gap_eV": 4.09, "gap_type": "between opposite spins", "valence_top_at": "zone-boundary point k = (0.5, 0, 0.5)", "conduction_bottom_at": "near k = (0.45, 0, 1.38)", "least_direct_gap_eV": 4.1, "least_direct_gap_at": "zone-boundary point k = (0.5, 0, 0.5)", "band_gap_with_spin_orbit_eV": 4.04, "sizes_of_the_largest_moments_within_atomic_spheres_μB": {"Ni": 1.71}}, "measured": ["Measured on Ba2La2Ni(WO6)2 (R-3): ordered moment 1.94 μB (for Ni, 1.7 K, neutron powder diffraction)."], "ground_state": {"method": "r²SCAN+U", "program": "dft", "energy_above_hull_meV_per_atom": 20, "band_gap_eV": 3.21, "band_gap_with_spin_orbit_eV": 3.16, "magnetic_order": "ferromagnetic", "kind_of_order_is_decided_in_this_method": false}, "notes_on_the_results": {"notes": ["The valence top is in the majority spin, and the conduction bottom in the other.", "At their nearest, the two edges' k-points lie 0.21 Å⁻¹ apart.", "The gap with spin–orbit coupling is HSE06's, less the 0.05 eV that the coupling takes from the gap in r²SCAN+U on this structure.", "The remaining notes are on the crystal's structure and ground state.", "The magnetic order is undecided, since the lowest states are too close to rank with confidence."]}, "run_times": {"this_property": ["HSE06 single point with band energies (19 atoms, 25 k-points, bands at 4 k-points, spin-polarised): 42 s on 16 vCPUs (AMD EPYC)."]}}